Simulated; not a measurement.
{"reaction": "WF6 + NH3 → WF5(NH2) + HF", "what": "Exchange of F in tungsten hexafluoride with NH3, in the gas", "ligands": {"NH2": "amido"}, "about": "Each species is calculated as one uncharged molecule in vacuum, in its lowest form found, whatever its form in a real solid, liquid or vapour. Molecules are chosen to fill series, and some have never been made.", "series": ["Exchange of F in MF6 with NH3, in the gas", "Exchange of X in WX6 with NH3, in the gas", "Exchange of F in WF6 with a co-reactant, in the gas"], "method": {"program": "The DFT code, in Gaussian basis sets, with all electrons and scalar relativity (X2C).", "structures": "Shapes, conformers and spins were searched with the learned potential OrbMol-v2. The lowest few of each spin were then relaxed in PBE0-D3(BJ), which also gave the harmonic vibrations. That used x2c-TZVPPall on C and H, and the energies' basis on other atoms.", "energies": "Single points on those structures, each with a search for lower electronic states, in x2c-TZVPPall (quadruple zeta from K on) with added diffuse functions, and with no counterpoise correction. Open shells are unrestricted, and so is a singlet where that lowers it. Each species has the spin that is lowest in ωB97M-V, which is the main method. ωB97M(2) is a double hybrid.", "CCSD(T)": "On restricted Hartree–Fock orbitals, in x2c-TZVPPall, plus MP2's change on going to x2c-QZVPPall with added diffuse functions. Hf to Hg instead have cc-pwCVTZ-PP and cc-pwCVQZ-PP, with core potentials. The valence is correlated, with any shells just under it, and the rest is frozen. It isn't extrapolated to a complete basis.", "thermal_terms": "An ideal gas at 1 bar, of rigid rotors with PBE0-D3(BJ)'s unscaled harmonic vibrations. The entropy of modes under about 100 cm⁻¹ is damped by Grimme's formula. Only one conformer counts, so entropies and free energies of floppy molecules are rough. All the methods share these terms, and the spin–orbit shift.", "charges_and_bond_orders": "Intrinsic charges and spin populations come from the DFT code's own form of intrinsic atomic orbitals, and bond orders are Wiberg–Mayer indices in similar orbitals.", "spin_orbit_coupling": "Its shift is that of self-consistent two-component PBE0, in a triple-zeta basis with spin–orbit core potentials on heavy atoms. A light degenerate radical has its first-order lowering instead, and a free F, Cl or Br atom has its hydride's shift plus that lowering (an atom's from the DFT code's built-in PBE atom)."}, "check_against_measurements": "This reaction counts as unchecked, as the check had too few cases like it. On 30 measured exchange enthalpies (nearly all the mean, per ligand, of replacing all of a centre's halides, methyls or hydrides with HF or water), ωB97M-V is off by a mean of 5 kJ/mol (11%), and passes the marks that were set beforehand.", "check_of_the_search": "Of 139 random reactions that were searched again, with 2.5 times the effort and other random starts, 0 of 263 species and 2 of 32 saddles came out over 4 kJ/mol lower. The largest fall in a barrier was 41 kJ/mol (13%). The reaction enthalpies moved by a mean of 0.1 kJ/mol (0.04%). That leaves out 1 whose repeat hadn't ended.", "products_less_reactants": {"enthalpy_at_298_K_kJ_per_mol": {"ωB97M-V": 45.4, "PBE0-D3(BJ)": 40.1, "r²SCAN-D4": 52.4, "ωB97M(2)": 42.9, "CCSD(T)": 38.3}, "agreement": "The 5 values agree on its sign. They span 14 kJ/mol, or 31% of ωB97M-V's.", "its_parts_kJ_per_mol": {"ωB97M-V electronic energy": 48.8, "spin–orbit shift": -0.4, "PBE0-D3(BJ) zero-point energy": -3.4, "heating to 298 K": 0.5}, "PBE0-D3(BJ)_entropy_at_298_K_J_per_mol_K": 15, "ωB97M-V_Gibbs_energy_at_1_bar_kJ_per_mol": {"298 K": 41, "500 K": 38, "700 K": 35}, "D3(BJ)_dispersion's_part_of_PBE0's_value_kJ_per_mol": -3.6}, "barrier": {"path": "One step, in the reactant's spin, in which one molecule of the co-reactant binds to the centre, and passes a hydrogen to the leaving ligand's donor atom. No other mechanism was searched, and one may be faster. Any complex of the two reactants isn't calculated here. Where a Lewis acid meets a base such as NH3 or H2O, the barrier from their complex can be higher by 100 kJ/mol or more.", "search": "It's the lowest found in 16 tries with the learned potential OrbMol-v2, refined in PBE0-D3(BJ). It was followed downhill to both sides in PBE0-D3(BJ) too.", "check_against_measurements": "This kind of step is unchecked, as the check had no such case. A check on 9 measured activation energies (of β-hydride elimination from alkyls of B, Al and Ga, and of the decay of SiH4, Si2H6 and GeH4) missed its marks, as only 5 gave a saddle in PBE0. With ωB97M-V added for such saddles, 9 of the same cases give one, and ωB97M-V is off by a mean of 10 kJ/mol (6.3%), and most on Si2H6, whose saddle lies under its products. Its changes between like molecules are 83% off, and too few are clear for a verdict.", "from_the_separate_reactants_to_the_saddle_without_tunnelling": {"enthalpy_at_298_K_kJ_per_mol": {"ωB97M-V": 88.1, "PBE0-D3(BJ)": 84.2, "r²SCAN-D4": 84.1, "ωB97M(2)": 90.9, "CCSD(T)": 97.0}, "agreement": "The 5 values agree on its sign. They span 13 kJ/mol, or 15% of ωB97M-V's.", "its_parts_kJ_per_mol": {"ωB97M-V electronic energy": 89.8, "spin–orbit shift": -1.0, "PBE0-D3(BJ) zero-point energy": 6.2, "heating to 298 K": -6.8}, "PBE0-D3(BJ)_entropy_at_298_K_J_per_mol_K": -141, "ωB97M-V_Gibbs_energy_at_1_bar_kJ_per_mol": {"298 K": 130, "500 K": 159, "700 K": 188}, "D3(BJ)_dispersion's_part_of_PBE0's_value_kJ_per_mol": -7.5}, "saddle_in_PBE0-D3(BJ)": {"imaginary_wavenumber_cm⁻¹": 165, "breaking": [{"bond": "N–H", "length_Å": 1.538, "order": 0.25}, {"bond": "W–F", "length_Å": 2.483, "order": 0.16}], "forming": [{"bond": "F–H", "length_Å": 0.993, "order": 0.53}, {"bond": "W–N", "length_Å": 2.043, "order": 0.79}], "moving_hydrogen's_intrinsic_charge_e": 0.43, "centre's_intrinsic_charge_e": 2.41, "atoms_Å": "W 0.000 0.000 0.000; F -0.834 -1.483 -0.709; F 1.516 -0.945 -0.420; F 1.895 1.570 -0.336; F -1.498 -0.184 1.071; F 0.823 0.128 1.640; F -0.181 0.649 -1.711; N -0.367 1.987 0.304; H 1.124 2.125 -0.045; H -0.965 2.425 -0.384; H -0.680 2.212 1.239"}}, "rates": {"method": "Transition-state theory for this one path, with no tunnelling or recrossing, for a free precursor molecule in 100 Pa of the co-reactant. It's capped where the step or its reverse would outrun the collisions of hard spheres 5 Å across. Where the two bind by over about 90 kJ/mol, most of the precursor can be held as their complex, and reacts more slowly than this. It's the forward rate alone, in the high-pressure limit, so a small molecule at a reactor's pressure can be far slower, and a surface far faster. The rates aren't checked against measurements, and an error of 10 kJ/mol changes one 8-fold at 300 °C. The methods share their entropies, whose error can be tenfold too, and isn't in the spread.", "200 °C": {"log10_of_the_rate_per_s": {"ωB97M-V": -7.2, "PBE0-D3(BJ)": -6.7, "r²SCAN-D4": -6.7, "ωB97M(2)": -7.5, "CCSD(T)": -8.1}, "spread_across_methods_in_powers_of_ten": 1.4, "in_ωB97M-V": {"set_by": "the saddle", "ΔH_kJ_per_mol": 88, "log10_of_the_prefactor_of_exp(−ΔH/RT)_per_s": 2.5}}, "300 °C": {"log10_of_the_rate_per_s": {"ωB97M-V": -5.4, "PBE0-D3(BJ)": -5.0, "r²SCAN-D4": -5.0, "ωB97M(2)": -5.7, "CCSD(T)": -6.2}, "spread_across_methods_in_powers_of_ten": 1.2, "in_ωB97M-V": {"set_by": "the saddle", "ΔH_kJ_per_mol": 88, "log10_of_the_prefactor_of_exp(−ΔH/RT)_per_s": 2.7}}, "400 °C": {"log10_of_the_rate_per_s": {"ωB97M-V": -4.1, "PBE0-D3(BJ)": -3.8, "r²SCAN-D4": -3.8, "ωB97M(2)": -4.4, "CCSD(T)": -4.8}, "spread_across_methods_in_powers_of_ten": 1.0, "in_ωB97M-V": {"set_by": "the saddle", "ΔH_kJ_per_mol": 89, "log10_of_the_prefactor_of_exp(−ΔH/RT)_per_s": 2.8}}}, "species": [{"species": "WF6", "name": "tungsten hexafluoride", "formula": "F6W", "spin": "singlet", "starts_relaxed": {"by the learned potential": 16, "by DFT, until clearly higher": 3}, "in_PBE0-D3(BJ)": {"bonds_to_the_centre": [{"ligand": "F", "count": 6, "distances_Å": {"W–F": 1.831}, "bond_order": 0.82, "relaxed_force_constant_N_per_m": 517, "ligand's_intrinsic_charge_e": -0.41}], "angles_degrees": {"F–W–F": [90, 180]}, "centre's_charge_e": {"intrinsic": 2.49, "Bader": 3.57}, "dipole_moment_D": 0.0, "highest_filled_level_eV": -12.77, "orbital_gap_eV": 8.29, "zero_point_energy_kJ_per_mol": 38.1, "entropy_at_298_K_J_per_mol_K": 353, "strongest_harmonic_infrared_bands_[cm⁻¹,km/mol]": [[246, 103], [716, 837]], "atoms_Å": "W 0.000 0.000 0.000; F -1.248 -1.282 -0.390; F 1.213 -0.853 -1.074; F 1.245 1.285 0.390; F -1.214 0.851 1.075; F 0.573 -0.989 1.431; F -0.570 0.990 -1.431"}}, {"species": "NH3", "name": "ammonia", "formula": "H3N", "smiles": "N", "spin": "singlet"}, {"species": "WF5(NH2)", "name": "amidopentafluorotungsten", "formula": "H2F5NW", "spin": "singlet", "starts_relaxed": {"by the learned potential": 24, "by DFT, until clearly higher": 1}, "in_PBE0-D3(BJ)": {"bonds_to_the_centre": [{"ligand": "F", "count": 2, "distances_Å": {"W–F": 1.85}, "bond_order": 0.76, "relaxed_force_constant_N_per_m": 463, "ligand's_intrinsic_charge_e": -0.45}, {"ligand": "F", "count": 1, "distances_Å": {"W–F": 1.866}, "bond_order": 0.73, "relaxed_force_constant_N_per_m": 444, "ligand's_intrinsic_charge_e": -0.46}, {"ligand": "F", "count": 2, "distances_Å": {"W–F": 1.834}, "bond_order": 0.82, "relaxed_force_constant_N_per_m": 464, "ligand's_intrinsic_charge_e": -0.42}, {"ligand": "NH2", "count": 1, "distances_Å": {"W–N": 1.93}, "bond_order": 1.12, "relaxed_force_constant_N_per_m": 444, "ligand's_intrinsic_charge_e": -0.16}], "angles_degrees": {"F–W–F": [84, 91, 96, 167], "F–W–N": [84, 96, 180]}, "centre's_charge_e": {"intrinsic": 2.36, "Bader": 3.43}, "dipole_moment_D": 3.84, "highest_filled_level_eV": -9.41, "orbital_gap_eV": 5.44, "zero_point_energy_kJ_per_mol": 100.4, "entropy_at_298_K_J_per_mol_K": 387, "strongest_harmonic_infrared_bands_[cm⁻¹,km/mol]": [[679, 103], [693, 590], [722, 197], [1552, 77], [3573, 111]], "atoms_Å": "W 0.000 0.000 0.000; F -0.289 1.714 0.635; F 0.804 0.889 -1.430; F 0.464 -1.519 -0.950; F 1.516 -0.147 1.021; F -1.689 -0.042 -0.713; N -0.830 -0.919 1.480; H -1.809 -1.164 1.516; H -0.337 -1.212 2.312"}}, {"species": "HF", "name": "hydrogen fluoride", "formula": "HF", "smiles": "F", "spin": "singlet"}], "run_times": ["search over shapes, conformers and spins, with the learned potential OrbMol-v2, 4 runs (2 to 9 atoms): 10 to 57 s each on 4 vCPUs (AMD EPYC).", "PBE0-D3(BJ) relaxations and vibrations, in the DFT code, 4 runs (2 to 9 atoms): 4 to 430 s each on 4 vCPUs (AMD EPYC).", "single points in four functionals, with PBE0's charges and bond orders, in the DFT code, 4 runs (2 to 9 atoms): 9 to 118 s each on 4 vCPUs (AMD EPYC).", "PBE0 single points without and with spin–orbit coupling, in the DFT code, 5 runs (2 to 11 atoms): 3 to 11 s each on 4 vCPUs (AMD EPYC).", "CCSD(T) in a triple-zeta basis, and MP2 in a quadruple-zeta one, in the DFT code, 3 runs (7 to 11 atoms): 54 to 211 s each on 16 vCPUs (AMD EPYC).", "CCSD(T) in a triple-zeta basis, and MP2 in a quadruple-zeta one, in the DFT code, 2 runs (2 to 4 atoms): 3 s each on 4 vCPUs (AMD EPYC).", "search for the saddle point, with the learned potential OrbMol-v2 (11 atoms): 99 s on 4 vCPUs (Intel Xeon).", "PBE0-D3(BJ) saddle search and vibrations, in the DFT code (11 atoms): 416 s on 8 vCPUs (AMD EPYC).", "single points in four functionals, with PBE0's charges and bond orders, in the DFT code (11 atoms): 73 s on 8 vCPUs (AMD EPYC)."]}